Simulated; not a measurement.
{"formula": "K2LiAlP2", "space_group": "Ibam", "property": "surface energy and band edges", "of": {"face": "(0 1 0)", "termination": "K, with P at 1.26 Å beneath it as cut"}, "method": {"name": "r²SCAN on a slab, with HSE06 for the band edges that are marked so", "program": "dft", "known_error": "In our tests on ten faces, ionisation energies were on average 0.4 eV off in HSE06 and 0.8 in r²SCAN, and up to 1.1 and 1.7 too low (MgO), and seven faces' affinities 0.3 and 0.4 eV off on average, and up to 0.9 and 1.2; the surface energy is untested."}, "notes": ["The cut breaks 10.7 K–P (3.50 Å) bonds per nm², for the two new faces together.", "The slab is bare and stoichiometric. A learned potential (PET-OMat) chose its cut and starting positions, from which r²SCAN relaxed it, with its middle held. A reconstruction may have been missed.", "The remaining notes are on the crystal's structure and ground state.", "The gap in r²SCAN is typically 20 to 30% too narrow, by our tests."], "caution": "Some of these results are doubtful; see the notes after them.", "values": {"surface_energy_J_per_m2": 0.16, "ionisation_energy_eV": 1.79, "electron_affinity_eV": -0.49, "ionisation_energy_hse06_eV": 2.05, "electron_affinity_hse06_eV": -0.6, "tensile_surface_stress_averaged_over_directions_N_per_m": 0.5, "outer_atoms_move_out_from_slab_middle_A": {"K": 0.0}}, "structure": {"cell": {"a": 6.145, "b": 14.741, "c": 6.092}, "sites": [["K", "8j", 0.2265, 0.1741, 0], ["Li", "4a", 0, 0, 0.25], ["Al", "4b", 0.5, 0, 0.25], ["P", "8j", 0.2207, 0.4114, 0]], "relaxed_in": "r²SCAN", "starting_structure": "a calculated one from the Materials Project", "slab": {"atoms": 36, "thickness_A": 22.1, "surface_cell": {"a": 6.09, "b": 6.14, "gamma": 90.0}}}, "ground_state": {"method": "r²SCAN", "program": "dft", "energy_above_hull_meV_per_atom": 0, "magnetic_order": "none"}, "notes_on_the_results": {"notes": ["The ionisation energy lies outside the usual range, so it may be wrong.", "The slab's lowest empty level lies 1.1 eV below the crystal's conduction band. It isn't counted as a state of the face, since it is bound by under 0.7 eV, if at all, and so probably spreads into the vacuum."]}, "run_times": {"this_property": ["The learned potential PET-OMat, first guess at the structure, which DFT may not use (12 atoms): 10 s on 4 vCPUs (AMD EPYC).", "The learned potential PET-OMat, screening and relaxations of candidate slabs, 3 runs (at most 128 atoms): from 48 s (1 face) to 4.0 min (13 faces) on 16 vCPUs, summing to 5.8 min.", "r²SCAN relaxation in a fixed cell, 6 runs (cell with vacuum): from 7 s (24 atoms, 9 k-points, 4 steps) to 27 s (60 atoms, 4 k-points, 5 steps) on 16 vCPUs (AMD EPYC), summing to 91 s.", "r²SCAN single point, 7 runs: from 7 s (12 atoms, 54 k-points) to 30 s (36 atoms, 4 k-points, cell with vacuum) on 4 vCPUs (AMD EPYC), summing to 1.8 min.", "r²SCAN single point, 5 runs (cell with vacuum): from 11 s (36 atoms, 9 k-points) to 21 s (60 atoms, 9 k-points) on 16 vCPUs, summing to 75 s.", "r²SCAN single point with band energies, 3 runs (cell with vacuum): from 25 s (36 atoms, 16 k-points, bands at 16 k-points) to 47 s (60 atoms, 9 k-points, bands at 20 k-points) on 16 vCPUs (AMD EPYC), summing to 1.7 min.", "r²SCAN single point with band energies (12 atoms, 32 k-points, bands at 1 k-point): 8 s on 4 vCPUs (AMD EPYC).", "HSE06 single point with band energies (12 atoms, 32 k-points, bands at 8 k-points): 13 s on 16 vCPUs (AMD EPYC).", "HSE06 single point, 3 runs (4 k-points, cell with vacuum): from 17 s (24 atoms) to 36 s (36 atoms) on 16 vCPUs (AMD EPYC), summing to 74 s.", "Together these used 3.3 vCPU-hours.", "These runs were for 3 cuts of its faces together."]}}